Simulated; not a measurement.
{"series": "Capture at the (+1/0) level of Sn_C in diamond, alone and with a neighbouring defect", "what_changes": "the neighbour", "about": "These values are gathered from the members' own records, and the series may have further members that aren't given here. A pair of members is compared in the methods that have both. The methods disagree on it if two put it in opposite orders, each by more than any stated margin, and it's otherwise too close to tell if one is within that margin. Signs are counted likewise. A percentage is null where the mean size is within the margin. Agreement between methods doesn't show that they're right.", "quantities": [{"quantity": "the level above the valence band, in eV", "methods_and_checks": ["DFT, in supercells of 120 to 224 sites, with the screened hybrid HSE06, r²SCAN with 1/ε∞ of exact exchange (DD-r²SCAN), the middle-range hybrid HISS and plain r²SCAN. Each has its own band edges and its own curves, along the line between the two charges' minima. A small v is a vacancy. HSE06's levels passed their lab check, missing 55 measured ones, mostly in Si, Ge and GaN, by 0.13 eV on average (10% of the gap), while HISS's and r²SCAN's failed it. HSE06's differences within a host missed by 0.14 eV, nearly their own mean size, its only three in oxides were about 0.4 eV too shallow, and no gate oxide or silicon nitride was checked."], "members": [{"member": "Sn_C–v_C", "DD-r²SCAN": 0.71, "HISS": 0.69, "r²SCAN": 0.44}, {"member": "Sn_C–H_i", "note": "Its own record has further notes.", "DD-r²SCAN": 2.78, "HISS": 3.06, "r²SCAN": 2.2}, {"member": "Be_C–Sn_C", "note": "Its own record has further notes. In Be_C–Sn_C(+1), Be has left its site.", "DD-r²SCAN": 0.58, "HISS": 0.58}, {"member": "B_C–Sn_C", "DD-r²SCAN": 1.33, "HISS": 1.51}, {"member": "Sn_C–C_i", "note": "Its own record has further notes.", "DD-r²SCAN": 1.16, "HISS": 1.29, "r²SCAN": 0.72}, {"member": "N_C–Sn_C", "note": "Its own record has further notes.", "DD-r²SCAN": 3.48, "HISS": 3.85, "r²SCAN": 2.84}, {"member": "O_C–Sn_C", "note": "Its own record has further notes.", "DD-r²SCAN": 1.77, "HISS": 1.99, "r²SCAN": 1.14}, {"member": "Mg_C–Sn_C", "note": "Its own record has further notes. In Mg_C–Sn_C(+1), Mg has left its site. In Mg_C–Sn_C(0), Mg has left its site.", "DD-r²SCAN": 0.89, "HISS": 0.9, "r²SCAN": 0.52}, {"member": "Al_C–Sn_C", "note": "Its own record has further notes. In Al_C–Sn_C(+1), Al has left its site. In Al_C–Sn_C(0), Al has left its site.", "DD-r²SCAN": 3.34, "HISS": 3.67, "r²SCAN": 2.69}, {"member": "Si_C–Sn_C", "note": "Its own record has further notes.", "DD-r²SCAN": 1.56, "r²SCAN": 1.03}, {"member": "Ge_C–Sn_C", "note": "Its own record has further notes.", "DD-r²SCAN": 1.51, "HISS": 1.61, "r²SCAN": 0.97}, {"member": "As_C–Sn_C", "note": "Its own record has further notes. The search for starts, in HSE06 or r²SCAN, met a state well under its own lowest As_C–Sn_C(0), at this charge or another, in which the host had rearranged further or another defect had formed. That state wasn't taken as a start.", "DD-r²SCAN": 4.68, "HISS": 5.14, "r²SCAN": 3.89}, {"member": "Sn_C–Sn_C", "note": "Its own record has further notes.", "DD-r²SCAN": 2.26, "HISS": 2.39, "r²SCAN": 1.7}]}, {"quantity": "the mean of the two charges' relaxation energies, in eV", "methods_and_checks": ["DFT, in supercells of 120 to 224 sites, with the screened hybrid HSE06, r²SCAN with 1/ε∞ of exact exchange (DD-r²SCAN), the middle-range hybrid HISS and plain r²SCAN. Each has its own band edges and its own curves, along the line between the two charges' minima. A small v is a vacancy. These missed their lab check: 20 in HSE06, mostly in GaN, were too large by 0.17 eV on average (53% of their mean), as an offset and not a factor, though changes within a host were good to 28%."], "members": [{"member": "Sn_C–v_C", "note": "r²SCAN's rests on an extended curve.", "DD-r²SCAN": 0.05, "HISS": 0.05, "r²SCAN": 0.03}, {"member": "Sn_C–H_i", "note": "Its own record has further notes.", "DD-r²SCAN": 1.25, "HISS": 1.34, "r²SCAN": 1.15}, {"member": "Be_C–Sn_C", "note": "Its own record has further notes. In Be_C–Sn_C(+1), Be has left its site. r²SCAN's rests on an extended curve.", "DD-r²SCAN": 0.18, "HISS": 0.23, "r²SCAN": 0.09}, {"member": "B_C–Sn_C", "DD-r²SCAN": 0.44, "HISS": 0.5, "r²SCAN": 0.37}, {"member": "Sn_C–C_i", "note": "Its own record has further notes.", "DD-r²SCAN": 0.36, "HISS": 0.49, "r²SCAN": 0.24}, {"member": "N_C–Sn_C", "note": "Its own record has further notes.", "DD-r²SCAN": 1.56, "HISS": 1.76, "r²SCAN": 1.35}, {"member": "O_C–Sn_C", "note": "Its own record has further notes.", "DD-r²SCAN": 0.81, "HISS": 0.92}, {"member": "Mg_C–Sn_C", "note": "Its own record has further notes. In Mg_C–Sn_C(+1), Mg has left its site. In Mg_C–Sn_C(0), Mg has left its site. r²SCAN's rests on an extended curve.", "DD-r²SCAN": 0.09, "HISS": 0.11, "r²SCAN": 0.04}, {"member": "Al_C–Sn_C", "note": "Its own record has further notes. In Al_C–Sn_C(+1), Al has left its site. In Al_C–Sn_C(0), Al has left its site.", "DD-r²SCAN": 1.37, "HISS": 1.46, "r²SCAN": 1.25}, {"member": "Si_C–Sn_C", "note": "Its own record has further notes.", "DD-r²SCAN": 0.49, "HISS": 0.5, "r²SCAN": 0.45}, {"member": "Ge_C–Sn_C", "note": "Its own record has further notes.", "DD-r²SCAN": 0.33, "HISS": 0.35, "r²SCAN": 0.29}, {"member": "As_C–Sn_C", "note": "Its own record has further notes. HSE06's, DD-r²SCAN's, HISS's and r²SCAN's rest on an extended curve.", "DD-r²SCAN": 0.52, "HISS": 0.57, "r²SCAN": 0.42}, {"member": "Sn_C–Sn_C", "note": "Its own record has further notes.", "HISS": 0.32, "r²SCAN": 0.27}]}, {"quantity": "the classical barrier to capturing an electron, in eV, where the level is in the gap and the curves give one under 2.5", "methods_and_checks": ["DFT, in supercells of 120 to 224 sites, with the screened hybrid HSE06, r²SCAN with 1/ε∞ of exact exchange (DD-r²SCAN), the middle-range hybrid HISS and plain r²SCAN. Each has its own band edges and its own curves, along the line between the two charges' minima. A small v is a vacancy. These missed their lab check: half of 16 in HSE06 were 0.12 to 2.3 eV where the measured activation energy is under 0.09, so a high one doesn't show that the real capture is slow."], "members": [{"member": "Sn_C–v_C", "note": "HSE06's is over 2.5."}, {"member": "Sn_C–H_i", "note": "Its own record has further notes. HSE06's is not found, as the level stops moving. In HSE06 the carrier moves to other atoms on the way to the conduction band, and the curves follow it."}, {"member": "Be_C–Sn_C", "note": "Its own record has further notes. In Be_C–Sn_C(+1), Be has left its site. HSE06's is over 2.5."}, {"member": "B_C–Sn_C", "note": "HSE06's is over 2.5."}, {"member": "Sn_C–C_i", "note": "Its own record has further notes. HSE06's is over 2.5."}, {"member": "N_C–Sn_C", "note": "Its own record has further notes. HSE06's is not found, as the level stops moving."}, {"member": "O_C–Sn_C", "note": "Its own record has further notes. HSE06's is not found, as the level stops moving."}, {"member": "Mg_C–Sn_C", "note": "Its own record has further notes. In Mg_C–Sn_C(+1), Mg has left its site. In Mg_C–Sn_C(0), Mg has left its site. HSE06's is over 2.5."}, {"member": "Al_C–Sn_C", "note": "Its own record has further notes. In Al_C–Sn_C(+1), Al has left its site. In Al_C–Sn_C(0), Al has left its site. HSE06's, DD-r²SCAN's, HISS's and r²SCAN's rest on an extended curve.", "DD-r²SCAN": 0.0, "HISS": 0.0, "r²SCAN": 0.01}, {"member": "Si_C–Sn_C", "note": "Its own record has further notes. HSE06's is over 2.5."}, {"member": "Ge_C–Sn_C", "note": "Its own record has further notes. HSE06's is over 2.5."}, {"member": "As_C–Sn_C", "note": "Its own record has further notes. HSE06's, DD-r²SCAN's, HISS's and r²SCAN's rest on an extended curve.", "DD-r²SCAN": 0.08, "HISS": 0.04, "r²SCAN": 0.01}, {"member": "Sn_C–Sn_C", "note": "Its own record has further notes. HSE06's is over 2.5."}]}, {"quantity": "the classical barrier to capturing a hole, in eV, where the level is in the gap and the curves give one under 2.5", "methods_and_checks": ["DFT, in supercells of 120 to 224 sites, with the screened hybrid HSE06, r²SCAN with 1/ε∞ of exact exchange (DD-r²SCAN), the middle-range hybrid HISS and plain r²SCAN. Each has its own band edges and its own curves, along the line between the two charges' minima. A small v is a vacancy. These missed their lab check: half of 16 in HSE06 were 0.12 to 2.3 eV where the measured activation energy is under 0.09, so a high one doesn't show that the real capture is slow."], "members": [{"member": "Sn_C–v_C", "note": "HSE06's, DD-r²SCAN's, HISS's and r²SCAN's rest on an extended curve."}, {"member": "Sn_C–H_i", "note": "Its own record has further notes. HSE06's is not found, as the level stops moving."}, {"member": "Be_C–Sn_C", "note": "Its own record has further notes. In Be_C–Sn_C(+1), Be has left its site. HSE06's, DD-r²SCAN's, HISS's and r²SCAN's rest on an extended curve.", "r²SCAN": 0.05}, {"member": "B_C–Sn_C"}, {"member": "Sn_C–C_i", "note": "Its own record has further notes. HSE06's is not found, as the level stops moving."}, {"member": "N_C–Sn_C", "note": "Its own record has further notes. HSE06's is not found, as the level stops moving."}, {"member": "O_C–Sn_C", "note": "Its own record has further notes. HSE06's is 0.4 to over 2.5, by where the extension begins. In HSE06 the range of the hole's barrier includes an extension from a point at which two orbitals seem to mix, which tends to be too high."}, {"member": "Mg_C–Sn_C", "note": "Its own record has further notes. In Mg_C–Sn_C(+1), Mg has left its site. In Mg_C–Sn_C(0), Mg has left its site. HSE06's, DD-r²SCAN's, HISS's and r²SCAN's rest on an extended curve."}, {"member": "Al_C–Sn_C", "note": "Its own record has further notes. In Al_C–Sn_C(+1), Al has left its site. In Al_C–Sn_C(0), Al has left its site. HSE06's is not found, as the level stops moving."}, {"member": "Si_C–Sn_C", "note": "Its own record has further notes. HSE06's rests on an extended curve."}, {"member": "Ge_C–Sn_C", "note": "Its own record has further notes. DD-r²SCAN's and HISS's rest on an extended curve."}, {"member": "As_C–Sn_C", "note": "Its own record has further notes. HSE06's is over 2.5."}, {"member": "Sn_C–Sn_C", "note": "Its own record has further notes. HSE06's is over 2.5."}]}]}